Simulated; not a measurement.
{"material": "amorphous Zr₄₂Al₃₀Hf₂₈ oxynitride with 10% N", "family": "amorphous high-κ oxides", "design": {"base": "Zr", "second": "Hf", "second_percent": 28, "third": "Al", "third_percent": 30, "fourth": null, "fourth_percent": 0, "nitrogen": 10}, "nominal_atomic_percent": {"Al": 10.86, "Hf": 10.14, "N": 6.38, "O": 57.41, "Zr": 15.21}, "method": "The learned potential PET-MAD-S 1.6 cooled 6 melts of about 99 atoms (starting temperature 3900 to 4500 K) at 87 to 99 K/ps, with its pressure corrected to DFT's, to 45% of their starting temperature, and then to 300 K in a few ps. r²SCAN+rVV10 then relaxed each glass's atoms and volume at 0 K. Springs kept the hot anions from pairing. So fast a quench leaves more disorder than a real glass has, and the composition may really crystallise or unmix. VASP then calculated the cells in r²SCAN+rVV10 at one k-point, without spin. A learned potential proposes how the ions follow a strain or a field, and directions in which it slides are pinned. That can leave one cell's modulus a fifth too high. The moduli are Voigt's averages, an upper bound. Neighbours are counted within 1.32 times the cation's usual distance to its three nearest anions, and their means are over the cations. The mean bond length averages each kind of bond's median. The formation energy is from the elements' crystals and molecules, with no correction. The electrons' responses are plain r²SCAN's. The spectrum is of independent electrons on a finer mesh, with the empty bands raised by HSE06's shift. Tauc's line is fitted where α is 30,000 to 200,000 per cm, and no gap is given where it ends well below the cells' lowest transitions. The index is at 633 nm, from ε∞ in a finite field, with that spectrum's dispersion.", "check_against_measurements": {"summary": "Against measurements on dense films and bulk glasses of oxides and oxynitrides, this method's mean error, and its root-mean-square error in a change, were: density 1% low and 5% (45 cases); Young's modulus 18% low and 21% (29 cases); index 1% high and 3% (34 cases); dielectric constant κ 3% low and 37% (76 cases); Tauc gap 13% low and 23% (31 cases, and 1 with no value). Over amorphous materials of all sorts, they were 1% high and 2% for 50 bond lengths, and 1% high and 13% for 53 coordination numbers. No formation energy or thermal conductivity was compared.", "properties": {"density": {"bar": "met", "least_change_taken_as_resolved": "12%"}, "Young's modulus": {"bar": "missed, with an error in a change of 21% (23% among films), against a bar of 11% and 64% for predicting no change", "least_change_taken_as_resolved": "26%"}, "refractive index": {"bar": "missed, with an error in a change of 4.1% among films, against a bar of 3.5% and 19% for predicting no change", "least_change_taken_as_resolved": "7%"}, "dielectric constant κ": {"bar": "missed, with an error in a change of 37% (45% among films), against a bar of 15% and 90% for predicting no change", "least_change_taken_as_resolved": "57%"}, "Tauc gap": {"bar": "missed, with an error in a change of 23%, against a bar of 9% and 39% for predicting no change", "least_change_taken_as_resolved": "26%"}, "mean bond length": {"bar": "missed, with an error in a change of 2.7% among films, against a bar of 2% and 22% for predicting no change", "least_change_taken_as_resolved": "4%"}, "mean coordination number": {"bar": "missed, with an error in a change of 13% (15% among films), against a bar of 10% and 69% for predicting no change", "least_change_taken_as_resolved": "17%"}}}, "known_limit": "In the comparison with measurements, five of nine films with much La or Zr had a calculated κ of 1.6 to 1.8 times the measured one, though two of LaLuO₃ had a third too little. So a rise in κ that comes from adding either may not be real.", "density_g_per_cm3": {"mean": 6.276, "standard_error": 0.056, "cells": 6}, "youngs_modulus_gpa": {"mean": 154.996, "standard_error": 8.21, "cells": 6}, "refractive_index": {"mean": 2.128, "standard_error": 0.013, "cells": 4}, "static_dielectric_constant": {"mean": 20.542, "standard_error": 0.229, "cells": 4}, "tauc_gap_ev": {"mean": 4.236, "standard_error": 0.069, "cells": 4}, "mean_coordination": {"mean": 5.847, "standard_error": 0.051, "cells": 6}, "mean_bond_length_angstrom": {"mean": 2.06, "standard_error": 0.004, "cells": 6}, "formation_energy_ev_per_atom": {"mean": -3.341, "standard_error": 0.006, "cells": 6}, "neighbours": {"Al": {"N": {"number": 0.5, "median_distance_angstrom": 1.871}, "O": {"number": 4.047, "median_distance_angstrom": 1.818}}, "Hf": {"N": {"number": 0.65, "median_distance_angstrom": 2.13}, "O": {"number": 5.8, "median_distance_angstrom": 2.112}}, "N": {"Al": {"number": 0.842, "median_distance_angstrom": 1.871}, "Hf": {"number": 1.026, "median_distance_angstrom": 2.13}, "Zr": {"number": 1.895, "median_distance_angstrom": 2.129}}, "O": {"Al": {"number": 0.76, "median_distance_angstrom": 1.818}, "Hf": {"number": 1.021, "median_distance_angstrom": 2.112}, "Zr": {"number": 1.487, "median_distance_angstrom": 2.145}}, "Zr": {"N": {"number": 0.791, "median_distance_angstrom": 2.129}, "O": {"number": 5.571, "median_distance_angstrom": 2.145}}}, "spectrum": {"note": "Near and below the gap it includes the defect states that so fast a quench leaves.", "photon_energy_ev": [3.2, 3.7, 4.2, 4.7, 5.2, 5.7, 6.2, 6.7, 7.2], "epsilon_2": [0.0, 0.0, 0.141, 0.166, 0.82, 1.649, 2.454, 3.481, 4.294]}, "notes_on_the_results": {"remarks": ["HSE06's highest filled and lowest empty levels at Γ, which may be a defect's, lie 4.11, 4.00, 4.12, 4.60 eV apart in the cells. It puts the six levels on each side of the gap 0.99 eV further apart, on average, than r²SCAN does.", "Tauc's line is fitted to the cells' mean r²SCAN spectrum of independent electrons, raised by that much, where α is 30,000 to 200,000 cm⁻¹. α first reaches 10,000 cm⁻¹ at 4.15 eV and 100,000 cm⁻¹ at 5.30 eV.", "The cells' own indices are 2.126, 2.158, 2.095, 2.133, and those cells' mean density is 6.295 g/cm³."]}, "run_times": ["melt and quench on the learned potential PET-MAD-S 1.6 (with VASP's single points, to correct its pressure), 6 runs (97 to 102 atoms): 4,415 to 8,983 s each on 4 vCPUs (AMD EPYC).", "r²SCAN+rVV10 relaxation in VASP, 6 runs (97 to 102 atoms): 217 to 530 s each on 16 vCPUs (AMD EPYC, Intel Xeon).", "r²SCAN response to a field in VASP, 4 runs (97 to 102 atoms): 739 to 1,633 s each on 16 vCPUs (AMD EPYC, Intel Xeon).", "r²SCAN+rVV10 force constants in VASP, 4 runs (97 to 102 atoms): 409 to 746 s each on 16 vCPUs (AMD EPYC, Intel Xeon).", "r²SCAN+rVV10 elastic constants in VASP, 6 runs (97 to 102 atoms): 617 to 1,291 s each on 16 vCPUs (AMD EPYC, Intel Xeon).", "HSE06 levels in VASP, 4 runs (97 to 102 atoms): 106 to 290 s each on 16 vCPUs (AMD EPYC).", "r²SCAN optical spectrum in VASP, 4 runs (97 to 102 atoms): 446 to 1,025 s each on 16 vCPUs (AMD EPYC, Intel Xeon)."]}